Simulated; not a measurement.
{"formula": "La2CoInO6", "space_group": "P2_1/c", "property": "refractive index and optical absorption", "method": {"name": "r²SCAN+U by independent particles, moved to HSE06's gap, without excitons, local fields, phonons or spin–orbit coupling", "program": "dft"}, "notes": ["r²SCAN+U misplaces the f levels of La, so the transitions from or to them are unreliable.", "The onsets share the error of HSE06's gap. In our tests on eight compounds of Cr, Fe, Co or Ni without moments, HSE06's gap was always wider than the measured one, by 0.5 to 2.3 eV, about as much as it lay above plain r²SCAN's.", "Coordinates of k are in the reciprocal axes of the conventional cell.", "The remaining notes are on the crystal's structure and ground state.", "In a compound of low-spin Fe, Co or Ni without moments, the gap in r²SCAN+U can be too wide as well as too narrow."], "caution": "Some of these results are doubtful; see the notes after them.", "values": {"refractive_index_at_long_wavelengths": 2.18, "electronic_permittivity": 4.75, "refractive_index_at_589_nm": 2.24, "refractive_index_at_589_nm_by_polarisation": {"perpendicular to the ab plane": 2.23, "along b": 2.24, "along a": 2.26}, "birefringence_at_long_wavelengths": 0.025, "birefringence_at_589_nm": 0.027, "abbe_number": 25, "onset_of_direct_absorption_at_1_per_μm_eV": 4.1, "onset_above_band_gap_eV": 0.31, "onset_of_direct_absorption_at_10_per_μm_eV": 4.41, "direct_absorption_at_589_nm_per_μm": 0, "efficiency_of_an_ideal_solar_cell_0.5_μm_thick_by_direct_absorption_percent": 0.0}, "structure": {"cell": {"a": 5.593, "b": 5.638, "c": 9.658, "beta": 124.84}, "sites": [["La", "4e", 0.2393, 0.0384, 0.7491], ["Co", "2a", 0, 0, 0], ["In", "2d", 0.5, 0, 0.5], ["O", "4e", 0.1507, 0.224, 0.4527], ["O", "4e", 0.2298, 0.7007, 0.4551], ["O", "4e", 0.3217, 0.0206, 0.2365]], "relaxed_in": "r²SCAN+U (U = 2.3 eV on Co)", "starting_structure": "a calculated one from the Alexandria database"}, "ground_state": {"method": "r²SCAN+U", "program": "dft", "energy_above_hull_meV_per_atom": 28, "magnetic_order": "none"}, "notes_on_the_results": {"notes": ["The shift to HSE06's gap, of 1.23 eV, is probably set by d or f levels. It would then be false for the other transitions, and this spectrum far from the real one.", "Every transition is moved up by 1.23 eV, which makes the least direct gap 3.81 eV, as in HSE06. That is also its band gap, to within 0.02 eV.", "The transition across r²SCAN+U's least direct gap, at the zone-boundary point k = (0.5, 0.5, −0.5), is forbidden or nearly so: its Kane energy 2|p|²/m is under 0.01 eV. The first transition at that point whose mean Kane energy is 1 eV or more lies 3.01 eV higher.", "The polarisations' onsets lie close together: their spread, from where one reaches 1 per μm to where all do, is 0.08 eV.", "Up to 11 eV, the mean ε₂, smoothed by 0.1 eV, has 5 peaks, of which the lowest in energy and the most prominent are 5.4 at 5.0 eV, 5.3 at 7.1 eV, 4.9 at 9.0 eV and 5.0 at 10.3 eV.", "If this gap lies between the filled and the empty d levels of Co, HSE06 may overstate it, since in pyrite it sets such levels over 1 eV farther apart than GW does (Zhang and Jiang, 2021, Front. Chem. 9, 747972). The onsets would then be too high, and the index too low."], "on_the_method": {"known_error": "In our test on pyrite, in which so large a shift was set by d levels, this method put the edge of absorption over 1 eV too high."}}, "run_times": {"this_property": ["HSE06 single point with band energies (20 atoms, 32 k-points, bands at 1 k-point): 32 s on 16 vCPUs (Intel Xeon).", "r²SCAN+U single point with independent-particle optics (20 atoms, 150 k-points, 75-point k-mesh for the optics, 202 bands, k·p interpolation between the k-points): 28 s on 16 vCPUs (AMD EPYC).", "r²SCAN+U single point with independent-particle optics (20 atoms, 150 k-points, 1 k-point for the optics, 89 empty bands): 23 s on 16 vCPUs (AMD EPYC).", "Together these used 22 vCPU-minutes."]}}